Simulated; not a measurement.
{"formula": "ZrGeTe4", "space_group": "Cmc2_1", "property": "point defect", "of": {"defect": "interstitial H"}, "method": {"name": "HSE06 supercell at one k-point, with the atoms held where r²SCAN+rVV10 left them after a search in PBEsol, and corrected for its size", "program": "VASP 6.6.1, with our DFT code for the band gap and the permittivities, our DFT code for the step to the valence-band top, and pydefect 0.10.1 for the correction", "known_error": "This sort of defect wasn't checked systematically, but donors' levels deeper than 0.1 eV were 0.3 eV from measured ones on average, and anion vacancies' 0.5 eV. Any check of this hybrid's levels against measurement, here or in the notes, used r²SCAN's step from the supercell's highest filled level to the valence-band top. None was repeated with the hybrid's own step, which is used here. That step is calculated in our DFT code, and is taken to be the same in VASP."}, "notes": ["Charges from +3 to −1 were calculated, in a supercell of 48 atoms whose images lie 10.1 Å apart. There, at one mean-value k-point, away from Γ, VASP relaxed 18 defect structures with PBEsol, and then, with r²SCAN+rVV10, the best at each charge that the defect held. A relaxation stops, often at its first step in the second functional, once it is predicted to gain under 4 meV more in the first or 8 meV in the second, and that gain is counted. One that runs out of steps may have up to 50 meV left. The size correction (after Kumagai and Oba) uses a static permittivity of 11 to 21 by axis.", "Only its likeliest places were calculated, so a lower one may have been missed. Only the nearest neighbours are listed, so longer bonds may be left out."], "caution": "The crystal's structure or ground state is in some doubt; see the notes after the results.", "values": {"host_band_gap_eV": 0.75, "stable_charges": [1, -1], "transition_levels": [{"charges": "+1/-1", "above_valence_band_eV": 0.21, "below_conduction_band_eV": 0.53}]}, "structure": {"cell": {"a": 4.007, "b": 16.194, "c": 11.078}, "sites": [["Zr", "4a", 0, 0.1529, 0], ["Ge", "4a", 0, 0.2716, 0.1911], ["Te", "4a", 0, 0.1208, 0.7264], ["Te", "4a", 0, 0.2217, 0.4233], ["Te", "4a", 0, 0.3994, 0.6859], ["Te", "4a", 0, 0.4815, 0.4698]], "relaxed_in": "r²SCAN+rVV10", "starting_structure": "a measured one from the Crystallography Open Database"}, "ground_state": {"method": "r²SCAN+rVV10", "program": "our DFT code", "energy_above_hull_meV_per_atom": 0, "magnetic_order": "none"}, "notes_on_the_results": {"notes": ["VASP then ran HSE06 on two of the defect's structures and on the perfect cell, with the atoms held. Those are the states that were stable in r²SCAN or might become so, and the hybrid hasn't tested any other charge. The valence-band top is the perfect cell's highest level, moved by HSE06's own step from its k-point to the true top, and the gap of 0.7 eV is HSE06's by our DFT code. These values leave out spin–orbit coupling, which narrows the ground state's gap by 0.09 eV. The step from the perfect cell's highest filled level to the valence-band top is 0.35 eV, by two HSE06 runs in our DFT code on r²SCAN+rVV10's structures: the perfect supercell at its one k-point, and the crystal's own cell on a k-mesh. Having only one k-point shifts that level, usually downwards through the exact exchange, and counting the step from it cancels that error.", "As the Fermi level rises through the gap, the defect's charge goes from +1 to −1. (+1/−1) lies 0.21 eV above the valence-band top and 0.53 eV below the conduction-band bottom. It takes more than one electron at once (negative U), and there the charge 0 lies 0.19 eV higher by a hydrogen-like estimate.", "Counting from the valence-band top, the study from r²SCAN+rVV10's energies, in the same gap, has (+1/−1) at 0.22 eV.", "At a charge of +1, it has 1 Te at 1.76 Å. At a charge of −1, it has 1 Te at 1.73 Å.", "The remaining notes are on the crystal's structure and ground state.", "In r²SCAN+rVV10, a gap as narrow as this crystal's is often half the real one, or less."]}, "run_times": {"this_property": ["Our DFT code, r²SCAN single point, 2 runs (12 atoms): 9 s (24 k-points) and 18 s (120 k-points) on 4 vCPUs (AMD EPYC).", "Our DFT code, r²SCAN single point with band energies (12 atoms, 81 k-points, bands at 100 k-points): 24 s on 16 vCPUs (AMD EPYC).", "Our DFT code, r²SCAN single point with band energies (12 atoms, 81 k-points, bands at 18 k-points): 30 s on 4 vCPUs (AMD EPYC).", "Our DFT code, HSE06 single point with band energies (12 atoms, 81 k-points, bands at 4 k-points): 2.9 min on 32 vCPUs (AMD EPYC).", "Our DFT code, r²SCAN single point with band energies (12 atoms, 81 k-points, bands at 4 k-points): 23 s on 4 vCPUs (AMD EPYC).", "Our DFT code, r²SCAN DFPT Γ-point phonons, permittivity and Born charges with their ground state (12 atoms, 120 k-points, further k-points of its own for the field's response): 3.2 min on 16 vCPUs (AMD EPYC).", "pydefect, finite-size charge corrections, 20 runs: 2 to 3 s each on 4 vCPUs, summing to 47 s.", "Our DFT code, HSE06 single point of the perfect supercell for the step to the valence-band top (48 atoms, 1 k-point): 12 s on 16 vCPUs (Intel Xeon).", "Our DFT code, HSE06 single point with band edges for the step to the valence-band top (12 atoms, 63 k-points): 20 s on 16 vCPUs (Intel Xeon).", "Its runs, timed or not, include those on the perfect crystal, and the semilocal search for the defect's structures."]}}